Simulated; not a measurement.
{"step": "CCHCH2CHCCH2CH2CHO* → CCHCH2CHCCH2CH2CO* + H*", "face": "Ir(111)", "about": "Part of a network of reactions for the thermal atomic layer deposition of Ir on itself. The slab was cut from the crystal at rev-vdW-DF2's lattice (a = 3.859 Å), and is 11.1 Å thick, with its lowest 67% of atoms held. In rev-vdW-DF2's tests of this slab with Cl, CO and an adatom, a finer k-mesh than the energies' moved an energy of adsorption by up to 0.02 eV (1.0%), a wider cell (where the site was the same) by 0.05 eV (2.3%), and more held layers by 0.06 eV (2.9%), where the percentages are of those energies' mean size.", "method": "Plane-wave PAW DFT in our DFT code. rev-vdW-DF2 made the structures and vibrations, from starts that learned potentials proposed, and r²SCAN+rVV10, optB88-vdW and RPBE are single points on those structures. optB88-vdW is close kin to rev-vdW-DF2, so their agreement shows little, and RPBE has no dispersion, so it binds large fragments too weakly. A star marks what is adsorbed. Each fragment is alone in its cell on a clean face, where a film that grows is crowded and rough. Energies are electronic, with no zero-point energy unless they say so. The slab is Ir96, with its lowest 64 atoms held, in a cell of 1.03 nm² by 27.5 Å, with a dipole correction. Its k-mesh is 2×2 shifted for structures and 3×3 shifted for energies, which are extrapolated from a Gaussian smearing of 0.2 eV. Each energy had a search for lower electronic states. rev-vdW-DF2's also tested for a magnet, and the other methods have spin only where it found one. Wavenumbers are with the slab held still, so by the reduced mass the stretch of a bond to one of its atoms is too low, by up to about half where that atom is much the lighter. Reactants and products are each at their lowest found, and apart, from runs that aren't among those timed here. Atoms count as bonded within 1.22 times the sum of their covalent radii plus 0.1 Å, and hollows of different stacking aren't told apart.", "search": "The learned potential PET-MAD began 18 scans and 40 guesses with the bonds half made, and refined the lowest, which it also tried at 24 other places. Another learned potential climbed from 32 copies of the lowest tops. DFT tried 3 of the lowest paths, and a lower one may exist. Moves between sites and conformers are taken to be faster than the step. One calculator jumped between all these structures, which is the likely cause of any warning on its trajectory's energy.", "known_errors": ["Against 15 barriers of small molecules on Ru, Rh, Ir and NiAl, derived from measurements (three are those of functionals that match molecular beams, one of them RPBE), the mean absolute error was 0.41 eV (46% of the mean size) in rev-vdW-DF2, 0.50 (55%) in r²SCAN+rVV10, 0.35 (39%) in optB88-vdW and 0.16 (18%) in RPBE. On average rev-vdW-DF2 put the 7 from the gas 0.56 eV (77%) too low, the 5 splittings on the surface 0.29 eV (31%) too low and the 3 recombinations 0.28 eV (22%) too high. In rev-vdW-DF2, 29 differences between them of over 0.2 eV (0.87 on average) were 58% off, and 86% had the right sign. So rev-vdW-DF2 missed our pass mark (0.2 eV and 25%, with differences under 50% off and 85% right in sign). RPBE met it. Trends between faces are barely tested. No measured case had a halogen, a precursor or a large ligand, or was on Mo or a silicide.", "A random 162 steps were searched again on PET-MAD alone, about three times as hard and from another seed. In rev-vdW-DF2 its top was over 0.1 eV lower (about 14% of a typical barrier) in 24, and that much higher in 11. Only 10 of the lower ones were converged saddles that lead to the products, and those were at most 0.5 eV lower.", "As a test of the program alone, VASP made r²SCAN+rVV10 single points on the same structures for 1099 steps of smaller fragments without spin. Its barriers differed from our DFT code's by a mean 0.004 eV (0.6% of their mean size), and by at most 0.03."], "outcome": "The top is a saddle that was converged on DFT's forces, with a negative curvature along its mode. DFT relaxations from its two sides gave the structures before and after it. Those could stop at 0.05 eV/Å, so either may be a shelf and no true minimum.", "top_above_the_reactants_eV": {"rev-vdW-DF2": 0.16, "r²SCAN+rVV10": 0.12, "optB88-vdW": 0.2, "RPBE": 0.1, "range": "0.10 eV, 69% of their mean size (0.08 eV without RPBE)"}, "reaction_energy_eV": {"rev-vdW-DF2": -0.78, "r²SCAN+rVV10": -0.9, "optB88-vdW": -0.77, "RPBE": -0.88, "range": "0.13 eV, 16% of their mean size (0.13 eV without RPBE)", "signs": "agree"}, "rates": {"about": "By transition-state theory, at kT/h over the highest in free energy of the top and the two sides, with no tunnelling, diffusion or count of equivalent paths. Where two fragments meet, a constant is per site, and is to be multiplied by both coverages. The adsorbate's atoms vibrate harmonically on a rigid slab, with imaginary modes and those under 50 cm⁻¹ raised to that, which understates the entropy of what is loosely bound.", "°C": [200, 300, 400], "forward": {"rev-vdW-DF2_zero_point_change_to_the_top_eV": -0.13, "rev-vdW-DF2_prefactor_over_the_top_at_300_°C_per_s": "7.3e+12", "log10_rate_constant_per_s": {"rev-vdW-DF2": [12.5, 12.6, 12.7], "r²SCAN+rVV10": [12.9, 13.0, 13.0], "optB88-vdW": [12.0, 12.2, 12.4], "RPBE": [13.0, 13.1, 13.1], "range": [1.0, 0.9, 0.7], "range_without_RPBE": [0.9, 0.8, 0.6]}}, "backward": {"rev-vdW-DF2_zero_point_change_to_the_top_eV": 0.0, "rev-vdW-DF2_prefactor_over_the_top_at_300_°C_per_s": "2.3e+12", "log10_rate_constant_per_s": {"rev-vdW-DF2": [2.4, 4.1, 5.4], "r²SCAN+rVV10": [1.6, 3.5, 4.8], "optB88-vdW": [2.1, 3.9, 5.1], "RPBE": [1.8, 3.7, 5.0], "range": [0.8, 0.6, 0.6], "range_without_RPBE": [0.8, 0.6, 0.6]}}}, "in_rev-vdW-DF2": {"apart": {"CCHCH2CHCCH2CH2CHO*": "C to 3 Ir; C to 1 Ir (×3); C to 2 Ir; O to 2 Ir", "CCHCH2CHCCH2CH2CO*": "C to 3 Ir; C to 1 Ir (×3); C to 2 Ir; O to 1 Ir", "H*": "H to 1 Ir"}, "along_the_path": {"before": {"eV_against_the_top_on_the_structures_mesh": -0.04, "parting_C16–H17_Å": 1.16, "bonded": "C to 3 Ir; C to 1 Ir (×3); C to 2 Ir; O to 1 Ir"}, "top": {"eV_against_the_top_on_the_structures_mesh": 0.0, "parting_C16–H17_Å": 1.45, "bonded": "C to 3 Ir; C to 1 Ir (×3); C to 2 Ir; H to 1 Ir; O to 1 Ir"}, "after": {"eV_against_the_top_on_the_structures_mesh": -0.49, "parting_C16–H17_Å": 2.62, "bonded": "C to 3 Ir; C to 1 Ir (×3); C to 2 Ir; H to 1 Ir; O to 1 Ir"}}, "at_the_top": {"bonds_to_the_slab_Å": {"C1–Ir(s)": [1.99, 2.02, 2.11], "C2–Ir(s)": [2.21], "C7–Ir(s)": [2.11], "C9–Ir(s)": [2.1, 2.12], "C16–Ir(s)": [2.12], "H17–Ir(s)": [1.73], "O18–Ir(s)": [2.04]}, "own_bonds_Å": {"C1–C2": 1.42, "C2–C4": 1.51, "C4–C7": 1.53, "C7–C9": 1.49, "C9–C10": 1.52, "C10–C13": 1.55, "C13–C16": 1.52, "C16–O18": 1.3}, "bader_charge_e": -0.87, "bader_charges_e": {"C1": -0.38, "C2": -0.06, "C4": 0.06, "C7": -0.09, "C9": -0.19, "C10": 0.05, "C13": 0.05, "C16": 0.58, "O18": -1.01}, "work_function_eV": {"clean": 5.75, "with_it": 4.52}, "d_band_centre_of_the_bonded_atoms_when_clean_eV": -2.13, "largest_move_of_a_slab_atom_Å": 0.27, "wavenumbers_cm-1": "582i 120 174 218 240 258 298 317 339 354 393 397 474 507 556 598 600 627 647 735 797 829 853 862 888 897 946 972 976 1017 1025 1062 1134 1146 1161 1180 1225 1239 1253 1276 1307 1355 1403 1423 1429 1581 2847 2928 2929 2950 2962 2979 3020 3031", "structure_Å": "C1 0.00 0.00 1.33; C2 -1.02 -0.49 2.19; H3 -0.84 -1.44 2.71; C4 -2.03 0.43 2.83; H5 -1.69 0.68 3.86; H6 -2.98 -0.12 2.95; C7 -2.29 1.73 2.07; H8 -3.09 2.29 2.59; C9 -1.09 2.58 1.82; C10 -0.56 3.28 3.05; H11 0.47 3.66 2.91; H12 -0.56 2.61 3.93; C13 -1.52 4.48 3.26; H14 -1.22 5.11 4.12; H15 -2.55 4.14 3.40; C16 -1.35 5.25 1.96; H17 -2.53 6.07 1.77; O18 -0.34 6.07 2.00; Ir(s) -1.45 -0.81 0.04; Ir(s) 1.36 -0.77 0.10; Ir(s) -0.04 1.69 0.23; Ir(s) -2.84 1.58 0.04; Ir(s) -1.43 3.99 0.26; Ir(s) -2.81 6.31 0.08; Ir(s) 0.01 6.34 0.01"}}, "run_times": ["a search for a fragment's poses with the learned potential PET-MAD (114 atoms): 825 s on 16 vCPUs (AMD EPYC).", "a search for a step's saddles with the learned potential PET-MAD (114 atoms): 899 s on 16 vCPUs (AMD EPYC).", "rev-vdW-DF2 search for a saddle and its ends in our DFT code, with the learned potential PET-MAD choosing the steps (114 atoms): 1,108 s on 16 vCPUs (AMD EPYC).", "rev-vdW-DF2 relaxation of a slab in our DFT code (96 atoms): 58 s on 16 vCPUs (AMD EPYC).", "rev-vdW-DF2 single point on a slab in our DFT code, with a search for lower electronic states, 3 runs (96 to 114 atoms): 30 to 629 s each on 16 vCPUs (AMD EPYC).", "r²SCAN+rVV10 single point on a slab in our DFT code, with a search for lower electronic states, 2 runs (96 to 114 atoms): 206 to 490 s each on 16 vCPUs (AMD EPYC).", "optB88-vdW single point on a slab in our DFT code, with a search for lower electronic states, 2 runs (96 to 114 atoms): 52 to 98 s each on 16 vCPUs (AMD EPYC).", "RPBE single point on a slab in our DFT code, with a search for lower electronic states, 2 runs (96 to 114 atoms): 39 to 102 s each on 16 vCPUs (AMD EPYC).", "searches for saddles and their ends with a learned potential, and not DFT (114 atoms): 21 s on one shared H100.", "rev-vdW-DF2 force constants of an adsorbate by finite differences in our DFT code, 3 runs (114 atoms): 976 to 1,185 s each on 16 vCPUs (AMD EPYC)."]}